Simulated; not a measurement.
{"material": "amorphous SiO₂/largely crystalline HfO₂ with an oxide layer of 75% Al and 25% Ac", "family": "dipole layers between amorphous silica and largely crystalline hafnia", "design": {"dopant": "Ac", "codopant": "Al", "share": 75}, "added_cations_1e14_per_cm2": {"Ac": 1.81, "Al": 5.44}, "method": "Learned potentials made this structure. NEP89 quenched the two films, and PET-MAD relaxed them, and then, with every mass set to 25 u, melted the middle of the stack at 5000 K, held it at 3200 K for 4.5 ps, cooled it to 1400 K in 9 ps and then to 100 K, and relaxed it. r²SCAN at 500 eV (PAW, Γ point, dipole correction) then relaxed it for up to 12 steps, towards 0.12 eV/Å. Atoms tagged 0 stayed where the potentials put them, and those tagged 2 moved as one body. The undoped stacks' and crystalline oxides' values were calculated beforehand in the DFT code, with the same PAW files. A threshold shift is the vacuum step of a blank, which is the same stack with a layer of HfO₂, less this stack's.", "check_against_measurements": "This method missed its check: for six elements, differences between mean shifts were 0.32 V off, where 0.25 was allowed and predicting no change gives 0.44. That supports a large change's direction, and not its size. The other quantities are unchecked. No measured shift was compared for Ac. Measured with Al alone, in other stacks: +40 mV for each 10¹⁴/cm² (Suarez-Segovia et al., IEEE Electron Device Letters), and +0.12 V for 0.56 nm of its oxide (Zheng et al., IEEE Transactions on Electron Devices, 2022).", "limits": "There is no silicon channel, gate metal or fixed charge, and the layer was put at the interface by hand. The potentials have no explicit long-range electrostatics. PET-MAD's energies favour large dipoles more than r²SCAN's do, so it probably exaggerates differences between layers. The slab's free faces can set its gap. The melt's height is fixed by an assumed volume for each oxide, which the added thickness mostly repeats.", "note": "This is one small glass. Its step scatters from glass to glass by 0.6 to 1.2 V, depending on the layer, so only the mean of many is a prediction. A state's shares are as the DFT code divides it among the atoms, and another division would give other shares.", "zero_of_the_shifts": "The blank only adds HfO₂ to HfO₂, which should shift nothing, yet its vacuum step lies 0.26 ± 0.05 V from that of the stack with no layer, for an unknown cause. So the zero of these shifts is unsure by about that much, and those from the blank were mostly more negative than the measured ones. This layer's mean shift is negative from the blank and positive from the stack with no layer, so the calculation doesn't show which way it moves a threshold.", "threshold_shift_of_all_cells_V": {"mean": -0.082, "standard_error": 0.082, "cells": 128, "mean_from_the_stack_with_no_layer": 0.183}, "r2SCAN": {"vacuum_step_hafnia_less_silica_eV": -0.781, "slab_gap_eV": 4.451, "highest_filled_state_shares": {"Si": 0.02, "O": 0.95, "Hf": 0.02, "Al": 0.0, "Ac": 0.0}, "lowest_empty_state_shares": {"Si": 0.0, "O": 0.4, "Hf": 0.6, "Al": 0.0, "Ac": 0.0}, "threshold_shift_V": -1.132, "largest_force_left_eV_per_angstrom": 0.079, "dopants": {"Ac": {"effective_coordination_number": 5.18, "oxygen_bond_angstrom": 2.533, "share_of_its_oxygens_on_Si": 0.25, "share_of_its_oxygens_on_Hf": 0.75}, "Al": {"effective_coordination_number": 3.95, "oxygen_bond_angstrom": 1.763, "share_of_its_oxygens_on_Si": 0.55, "share_of_its_oxygens_on_Hf": 0.55}}, "Si_O_Si_bridges": 40, "oxygens_on_one_Si": 15, "O_O_bonds": 0}, "structure_from_the_learned_potentials": {"cell_angstrom": [10.5, 10.5, 29.0], "elements": "Si Si O O O O Si Si O Si Si Si O O Si O O O O O Si Si Si O Si Si O O Si Si O Si O O O O O Si Si O O O O O O O O O O O Si O Si O O O Si O O O Si O O O O O O O O Si Si O O O O O O O O Hf Hf O Hf Hf O O Hf O O Hf Hf O O O Hf O O O O O O O Hf O O Hf Hf Hf Hf O O Hf Hf O O O Hf Hf O O O O O O Hf O O Hf Hf O O O O Hf O O Hf O O O Hf O Hf O Al O O Ac Al O O Al O Al O O Ac O Al O O Al O O", "tags": "01010001011101111101010101100000111011110001101110110101101000011001101012222211222222211221121212121111111222211221222111212212121221111122111111111111111111111111", "positions_angstrom": [[0.085, 1.847, 6.366], [1.019, 8.079, 9.41], [5.733, 1.923, 9.028], [2.271, 3.523, 12.224], [9.48, 2.924, 5.734], [9.494, 8.159, 6.305], [8.336, 3.964, 6.361], [1.349, 8.535, 12.58], [6.788, 7.422, 6.076], [3.099, 4.182, 11.054], [6.809, 1.357, 10.08], [1.947, 6.08, 14.278], [6.843, 3.628, 5.787], [4.249, 7.373, 12.05], [5.235, 8.298, 11.18], [3.584, 3.192, 9.91], [8.234, 5.82, 10.786], [7.205, 6.219, 15.922], [8.656, 5.58, 6.257], [8.447, 5.632, 13.656], [0.212, 9.227, 6.657], [0.446, 5.112, 10.352], [4.4, 2.756, 8.633], [10.499, 1.573, 12.09], [8.275, 7.118, 6.737], [8.754, 7.047, 9.84], [1.278, 8.565, 10.931], [4.267, 8.167, 5.294], [3.259, 9.254, 6.044], [3.869, 7.798, 8.413], [1.657, 8.867, 5.933], [5.261, 3.991, 6.048], [2.728, 0.865, 11.692], [6.305, 1.785, 11.559], [1.36, 6.985, 13.073], [4.216, 2.88, 5.422], [2.778, 9.15, 13.092], [3.617, 10.382, 12.525], [8.805, 5.008, 12.165], [2.041, 5.2, 10.311], [1.594, 2.156, 5.816], [10.28, 0.24, 6.17], [2.362, 7.375, 8.841], [4.8, 8.102, 9.661], [1.235, 4.703, 14.62], [8.092, 7.309, 8.358], [8.362, 1.915, 9.81], [4.961, 9.843, 11.756], [4.463, 0.607, 13.768], [3.715, 9.208, 7.615], [6.668, 2.554, 15.573], [9.136, 8.439, 10.521], [5.203, 6.975, 5.973], [10.392, 5.221, 11.858], [8.313, 3.641, 7.942], [7.94, 2.723, 16.5], [7.049, 5.465, 14.517], [0.012, 2.103, 7.967], [10.47, 6.618, 9.531], [4.516, 6.73, 7.413], [3.172, 1.799, 6.093], [5.078, 5.465, 5.348], [3.427, 1.845, 7.704], [0.553, 2.738, 19.389], [10.22, 3.888, 9.644], [3.462, 0.288, 5.537], [4.916, 3.97, 7.66], [2.009, 6.979, 15.625], [6.758, 8.009, 11.437], [9.313, 2.744, 8.835], [4.567, 6.001, 12.808], [0.502, 9.185, 8.275], [3.288, 0.814, 18.055], [4.333, 4.316, 21.893], [1.857, 2.561, 23.651], [4.666, 6.066, 23.705], [9.916, 2.559, 23.705], [1.857, 6.064, 23.651], [0.019, 8.388, 16.936], [8.831, 1.631, 13.047], [3.223, 9.563, 22.178], [7.106, 9.565, 23.649], [5.811, 7.812, 23.279], [0.559, 4.308, 23.28], [4.333, 0.814, 21.894], [1.806, 7.814, 21.692], [0.558, 7.81, 23.279], [0.511, 9.42, 19.665], [6.914, 1.596, 14.273], [0.562, 0.809, 23.281], [8.474, 9.562, 22.178], [8.294, 7.916, 18.076], [5.306, 7.543, 18.473], [9.586, 0.81, 21.893], [1.655, 0.906, 19.445], [7.056, 7.81, 21.692], [7.659, 6.056, 20.049], [1.857, 9.561, 23.651], [8.297, 9.538, 20.083], [7.107, 6.065, 23.652], [7.77, 10.399, 12.585], [8.268, 0.635, 18.025], [7.111, 4.168, 19.483], [2.658, 8.089, 17.86], [5.82, 9.779, 19.501], [6.99, 7.901, 19.545], [9.49, 2.441, 17.838], [3.222, 6.065, 22.178], [5.808, 0.812, 23.28], [4.665, 9.562, 23.705], [7.104, 2.561, 23.65], [1.666, 7.704, 19.63], [9.548, 9.567, 18.302], [9.916, 6.06, 23.703], [1.806, 4.312, 21.695], [0.562, 6.098, 19.014], [8.472, 2.559, 22.179], [8.473, 6.06, 22.177], [4.663, 2.566, 23.706], [5.776, 2.318, 19.336], [3.036, 2.627, 19.927], [5.338, 1.994, 16.386], [9.583, 4.308, 21.894], [1.858, 10.07, 15.671], [3.223, 2.565, 22.178], [7.056, 0.812, 21.693], [8.288, 2.496, 20.037], [5.808, 4.314, 23.281], [3.597, 0.791, 15.726], [7.053, 4.314, 21.695], [8.724, 4.332, 18.356], [1.806, 0.815, 21.693], [9.584, 7.811, 21.891], [4.242, 9.386, 18.376], [4.497, 9.657, 16.421], [2.909, 6.129, 20.136], [4.184, 2.862, 18.121], [5.618, 4.473, 18.116], [4.334, 7.814, 21.891], [9.916, 9.56, 23.704], [7.072, 0.841, 19.623], [0.318, 0.731, 17.91], [1.708, 4.439, 19.543], [3.0, 9.546, 20.035], [7.812, 9.37, 11.15], [8.399, 3.487, 12.354], [7.024, 10.281, 9.908], [4.553, 6.112, 16.804], [6.146, 0.719, 12.928], [2.955, 2.666, 16.284], [2.979, 4.522, 18.012], [1.619, 1.97, 12.453], [4.423, 4.875, 11.673], [1.465, 3.179, 15.471], [9.662, 1.133, 14.758], [0.177, 3.436, 16.62], [9.505, 6.026, 16.921], [3.545, 5.767, 14.05], [0.611, 0.233, 14.542], [6.346, 4.025, 14.871], [5.977, 6.157, 13.526], [1.665, 8.486, 16.42], [0.295, 9.437, 13.377], [1.719, 1.709, 14.275]]}, "structure_after_r2SCAN": {"cell_angstrom": [10.5, 10.5, 29.0], "elements": "Si Si O O O O Si Si O Si Si Si O O Si O O O O O Si Si Si O Si Si O O Si Si O Si O O O O O Si Si O O O O O O O O O O O Si O Si O O O Si O O O Si O O O O O O O O Si Si O O O O O O O O Hf Hf O Hf Hf O O Hf O O Hf Hf O O O Hf O O O O O O O Hf O O Hf Hf Hf Hf O O Hf Hf O O O Hf Hf O O O O O O Hf O O Hf Hf O O O O Hf O O Hf O O O Hf O Hf O Al O O Ac Al O O Al O Al O O Ac O Al O O Al O O", "tags": "01010001011101111101010101100000111011110001101110110101101000011001101012222211222222211221121212121111111222211221222111212212121221111122111111111111111111111111", "positions_angstrom": [[0.085, 1.847, 6.366], [1.026, 8.094, 9.398], [5.733, 1.923, 9.028], [2.209, 3.573, 12.166], [9.48, 2.924, 5.734], [9.494, 8.159, 6.305], [8.336, 3.964, 6.361], [1.282, 8.666, 12.525], [6.788, 7.422, 6.076], [3.06, 4.224, 11.015], [6.815, 1.369, 10.074], [1.822, 6.222, 14.194], [6.843, 3.628, 5.787], [4.116, 7.456, 11.946], [5.172, 8.375, 11.153], [3.586, 3.221, 9.899], [8.184, 5.87, 10.762], [7.036, 6.39, 15.818], [8.656, 5.58, 6.257], [8.355, 5.785, 13.606], [0.212, 9.227, 6.657], [0.41, 5.136, 10.344], [4.4, 2.756, 8.633], [10.389, 1.663, 12.03], [8.275, 7.118, 6.737], [8.742, 7.09, 9.841], [1.258, 8.677, 10.877], [4.267, 8.167, 5.294], [3.259, 9.254, 6.044], [3.869, 7.798, 8.413], [1.657, 8.867, 5.933], [5.261, 3.991, 6.048], [2.611, 0.921, 11.626], [6.339, 1.84, 11.546], [1.242, 7.111, 12.978], [4.216, 2.88, 5.422], [2.719, 9.242, 13.065], [3.538, 10.476, 12.464], [8.75, 5.097, 12.156], [2.002, 5.23, 10.264], [1.594, 2.156, 5.816], [10.28, 0.24, 6.17], [2.362, 7.375, 8.841], [4.842, 8.125, 9.614], [1.107, 4.844, 14.478], [8.092, 7.309, 8.358], [8.365, 1.912, 9.804], [4.868, 9.927, 11.679], [4.381, 0.732, 13.679], [3.715, 9.208, 7.615], [6.567, 2.738, 15.48], [9.082, 8.463, 10.562], [5.203, 6.975, 5.973], [10.341, 5.271, 11.84], [8.313, 3.641, 7.942], [7.852, 2.984, 16.361], [6.929, 5.613, 14.428], [0.012, 2.103, 7.967], [10.454, 6.66, 9.537], [4.516, 6.73, 7.413], [3.172, 1.799, 6.093], [5.078, 5.465, 5.348], [3.427, 1.845, 7.704], [0.444, 2.995, 19.276], [10.199, 3.906, 9.636], [3.462, 0.288, 5.537], [4.916, 3.97, 7.66], [1.838, 7.137, 15.531], [6.673, 8.066, 11.495], [9.313, 2.744, 8.835], [4.455, 6.111, 12.742], [0.502, 9.185, 8.275], [3.174, 1.054, 17.921], [4.19, 4.592, 21.763], [1.713, 2.836, 23.521], [4.522, 6.341, 23.575], [9.772, 2.834, 23.575], [1.714, 6.339, 23.522], [-0.09, 8.659, 16.804], [8.728, 1.709, 13.009], [3.08, 9.838, 22.048], [6.962, 9.84, 23.519], [5.667, 8.087, 23.149], [0.416, 4.584, 23.15], [4.19, 1.089, 21.764], [1.662, 8.089, 21.562], [0.415, 8.085, 23.149], [0.382, 9.661, 19.531], [6.826, 1.716, 14.234], [0.418, 1.084, 23.151], [8.33, 9.837, 22.048], [8.156, 8.206, 17.923], [5.188, 7.813, 18.39], [9.442, 1.086, 21.763], [1.542, 1.168, 19.312], [6.912, 8.085, 21.562], [7.545, 6.331, 19.911], [1.713, 9.837, 23.521], [8.189, 9.818, 19.952], [6.964, 6.34, 23.522], [7.678, 10.429, 12.625], [8.158, 0.908, 17.896], [7.003, 4.447, 19.338], [2.561, 8.315, 17.741], [5.716, 10.064, 19.371], [6.882, 8.179, 19.412], [9.38, 2.698, 17.719], [3.079, 6.341, 22.048], [5.665, 1.087, 23.15], [4.522, 9.838, 23.575], [6.96, 2.837, 23.52], [1.537, 7.953, 19.5], [9.429, 9.834, 18.166], [9.773, 6.335, 23.573], [1.662, 4.588, 21.565], [0.449, 6.361, 18.869], [8.329, 2.835, 22.049], [8.33, 6.336, 22.048], [4.52, 2.841, 23.576], [5.666, 2.584, 19.214], [2.924, 2.886, 19.797], [5.251, 2.185, 16.302], [9.44, 4.583, 21.764], [1.803, 10.231, 15.577], [3.08, 2.84, 22.048], [6.912, 1.087, 21.564], [8.168, 2.771, 19.916], [5.665, 4.589, 23.151], [3.511, 0.995, 15.655], [6.91, 4.589, 21.565], [8.614, 4.59, 18.221], [1.662, 1.09, 21.563], [9.441, 8.086, 21.761], [4.136, 9.634, 18.278], [4.434, 9.873, 16.328], [2.777, 6.391, 20.014], [4.082, 3.129, 18.002], [5.502, 4.723, 17.983], [4.191, 8.089, 21.761], [9.772, 9.835, 23.574], [6.964, 1.122, 19.492], [0.219, 0.986, 17.788], [1.594, 4.708, 19.4], [2.872, 9.811, 19.913], [7.762, 9.387, 11.206], [8.334, 3.59, 12.374], [7.012, 10.292, 9.932], [4.454, 6.404, 16.671], [6.074, 0.799, 12.922], [2.877, 2.895, 16.143], [2.86, 4.768, 17.877], [1.514, 2.041, 12.376], [4.362, 4.941, 11.646], [1.367, 3.349, 15.356], [9.563, 1.238, 14.711], [0.102, 3.632, 16.51], [9.38, 6.3, 16.754], [3.423, 5.919, 13.98], [0.526, 0.368, 14.491], [6.219, 4.171, 14.724], [5.864, 6.312, 13.44], [1.56, 8.663, 16.322], [0.229, 9.575, 13.312], [1.61, 1.845, 14.197]]}, "run_times": ["melt and quench of 2 cells with the learned potential PET-MAD, 64 runs (164 atoms): 2,962 to 7,570 s each on 4 vCPUs (AMD EPYC).", "r²SCAN relaxation, 128 runs (164 atoms): 256 to 1,338 s each on 16 vCPUs (AMD EPYC, Intel Xeon).", "HSE06 single point, 4 runs (164 atoms): 573 to 1,251 s each on 16 vCPUs (AMD EPYC, Intel Xeon)."]}